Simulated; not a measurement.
{"formula": "Na2S", "space_group": "Pnma", "property": "band gap", "method": {"name": "HSE06, without phonons or spin–orbit coupling, but for the values that name the coupling", "program": "dft", "known_error": "In our tests on 150 semiconductors to which it gave 1 to 4 eV, HSE06 missed the measured gap by 0.3 eV on average, and was up to about 1 eV too narrow in ionic ones."}, "notes": ["The remaining notes are on the crystal's structure and ground state.", "A real form can lie above another if it is made at high pressure or temperature. DFT can also misrank two forms, as r²SCAN puts rutile above anatase, and hcp Co above bcc."], "structure": {"cell": {"a": 7.097, "b": 4.29, "c": 8.327}, "sites": [["Na", "4c", 0.0233, 0.25, 0.1688], ["Na", "4c", 0.1454, 0.25, 0.5723], ["S", "4c", 0.2536, 0.25, 0.8868]], "relaxed_in": "r²SCAN", "starting_structure": "a calculated one from the Materials Project"}, "values": {"band_gap_eV": 3.23, "gap_type": "direct", "valence_top_at": "Γ", "conduction_bottom_at": "Γ", "least_direct_gap_eV": 3.23, "band_gap_with_spin_orbit_eV": 3.22}, "ground_state": {"method": "r²SCAN", "program": "dft", "energy_above_hull_meV_per_atom": 35, "band_gap_eV": 2.9, "magnetic_order": "none"}, "notes_on_the_results": {"notes": ["The gap with spin–orbit coupling is HSE06's, less the 0.01 eV that the coupling takes from the gap in r²SCAN on this structure.", "The remaining notes are on the crystal's structure and ground state.", "The crystal lies 35 meV per atom above another structure of this formula, a measured one (COD 4344366) in space group Fm-3m."]}, "run_times": {"this_property": ["HSE06 single point with band energies (12 atoms, 54 k-points, bands at 6 k-points): 23 s on 16 vCPUs (AMD EPYC).", "r²SCAN+SOC single point with band energies (12 atoms, 54 k-points, with a search for the band edges over many further k-points): 9 s on 16 vCPUs (AMD EPYC).", "Together these used 8.5 vCPU-minutes.", "Of these, the runs added for a study of the band edges with spin–orbit coupling (methods run: r²SCAN+SOC) used 2.4 vCPU-minutes.", "A calculation may also rest on runs that weren't added for it."]}}